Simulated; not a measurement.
{"formula": "Ba2Ti2Fe2As4O", "space_group": "I4/mmm", "property": "magnetic moments under pressure", "method": {"name": "r²SCAN, from cells of slightly less and more volume with the shape and atoms relaxed, at 0 K", "program": "dft", "known_error": "In our tests of r²SCAN on three strongly magnetic metals, the net moment's fall with pressure was within 12% of the measured one in two of them, but three times too small in YFe₂, and in 29 crystals whose d ln m/d ln V was 1 or more, another meta-GGA found no magnetic order in half, and typically differed by a factor of two in the rest."}, "notes": ["The remaining notes are on the crystal's structure and ground state.", "In square sheets of Fe in tetrahedra, r²SCAN gives moments that are too large, and often a gap. Real crystals with such sheets are mostly metals, with smaller moments or, as in FeSe and LiFeAs, no magnetic order.", "r²SCAN can give a metal moments that are too large, or that the real one lacks, and can choose the wrong order."], "caution": "Some of these results are doubtful; see the notes after them.", "structure": {"cell": {"a": 4.043, "c": 27.907}, "sites": [["Ba", "4e", 0, 0, 0.132], ["Ti", "4c", 0, 0.5, 0], ["Fe", "4d", 0, 0.5, 0.25], ["As", "4e", 0, 0, 0.2991], ["As", "4e", 0, 0, 0.4362], ["O", "2a", 0, 0, 0]], "relaxed_in": "r²SCAN", "starting_structure": "a measured one from the Crystallography Open Database"}, "values": {"log_moment_slope_with_log_volume": 0.74, "hydrostatic_bulk_modulus_GPa": 68.9}, "ground_state": {"method": "r²SCAN", "program": "dft", "energy_above_hull_meV_per_atom": 1, "magnetic_order": "ferrimagnetic"}, "notes_on_the_results": {"notes": ["With 2% less and more volume (steps of 0.02 in ln V), and the shape and atoms relaxed, in the same magnetic order, the pressure changes by +1.44 and −1.32 GPa, which is a bulk modulus of 68.9 GPa. Each 1% of volume changes a by 0.23% and c by 0.53%.", "The integral of the spin density's size, which is 0.71 μB per atom, changes by −1.36% when squeezed and by +1.60% when stretched, so d ln m/d ln V is 0.74. The net moment changes by −0.024 and +0.049 μB per formula unit.", "Its elastic constants didn't settle whether the structure is mechanically stable, and these results are for it with its symmetry kept.", "The remaining notes are on the crystal's structure and ground state.", "In its magnetic order, a distortion strains the crystal by up to 0.7%, which is averaged out in the structure that is given."]}, "run_times": {"this_property": ["r²SCAN relaxation in a fixed cell, 8 runs (22 atoms, 196 k-points, spin-polarised): from 43 s (1 step) to 1.9 min (2 steps) on 16 vCPUs (AMD EPYC), summing to 11 min."]}}